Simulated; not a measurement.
{"formula": "Tl3Mg2VF9", "space_group": "P-3m1", "property": "effective masses", "method": {"name": "r²SCAN+U without spin–orbit coupling or phonons, as the bare bands' conductivity masses, averaged over each edge's carriers at 300 K", "program": "The DFT code and BoltzTraP2 26.3.1"}, "notes": ["A carrier's mass is the harmonic mean over directions.", "The distance to the next band is the least at one k-point, among the states within 0.1 eV of the edge.", "A density-of-states mass is that of one band with both spins which would hold as many carriers.", "Spin–orbit coupling on its heavy atoms can change the masses markedly.", "The moments are held in their order, which a real crystal may have lost at 300 K. Another order, even of nearly the same energy, can halve or double a heavy mass.", "Values are capped at 50 mₑ. A heavier mass is only rough, and the interpolation's noise can make it far too light.", "These masses can depend strongly on the U, and with the same U two codes differed by a quarter in one of our tests. Real carriers in such a crystal may hop as small polarons, which are left out.", "The remaining notes are on the crystal's structure and ground state.", "In our tests on five chlorides and bromides, the gap in r²SCAN with a U was up to 1.5 eV too narrow. We have tested no fluoride, whose gap may be several eV too narrow.", "With spin–orbit coupling a gap in r²SCAN+U is usually too narrow, so it needn't be nearer the real one than the gap without.", "r²SCAN+U can choose the wrong magnetic order, or give one to a crystal that really has none."], "caution": "Some of these results are doubtful; see the notes after them.", "structure": {"cell": {"a": 5.815, "c": 7.134}, "sites": [["Tl", "1a", 0, 0, 0], ["Tl", "2d", "1/3", "2/3", 0.3359], ["Mg", "2d", "1/3", "2/3", 0.8393], ["V", "1b", 0, 0, 0.5], ["F", "3e", 0.5, 0, 0], ["F", "6i", 0.1707, 0.8293, 0.673]], "relaxed_in": "r²SCAN+U (U = 1 eV on V)", "starting_structure": "a calculated one from the Alexandria database"}, "values": {"electron_mass_mₑ": 0.44, "electron_density_of_states_mass_mₑ": 0.67, "effective_density_of_conduction_states_at_300_K_per_cm3": 1.4e+19, "conduction_bottom_at": "L", "distance_to_the_next_conduction_band_of_its_spin_eV": 1.14, "distance_to_the_conduction_bottom_of_the_other_spin_eV": 0.08, "hole_mass_mₑ": "over 50", "hole_masses_by_direction_mₑ": {"in the ab plane": "over 50", "along c": "over 50"}, "hole_density_of_states_mass_mₑ": 32, "effective_density_of_valence_states_at_300_K_per_cm3": 4.6e+21, "valence_top_at": "M", "distance_to_the_next_valence_band_of_its_spin_eV": 0.0, "distance_to_the_valence_top_of_the_other_spin_eV": 2.56}, "ground_state": {"method": "r²SCAN+U", "program": "dft", "energy_above_hull_meV_per_atom": 7, "magnetic_order": "ferromagnetic", "kind_of_order_is_decided_in_this_method": false}, "notes_on_the_results": {"notes": ["The valence band comes within 0.02 eV of its top at L too.", "Holes, whose edge lies at M: 60 mₑ in the ab plane and 830 along c, with a harmonic mean of 86. Their band comes within 0.02 eV of that edge at L, where the gap counts as direct. Their density-of-states mass, that of one band with both spins which would hold as many carriers as all their valleys do, is 32.4 mₑ. At the edge's own wavevector, the next band of its spin lies 0.01 eV lower. Among the states within 0.1 eV of the edge, that vertical distance falls to zero. The other spin's edge lies about 2.56 eV lower.", "The remaining notes are on the crystal's structure and ground state.", "The magnetic order is undecided, since the lowest states are too close to rank with confidence."], "on_the_method": {"known_error": "We have no test on magnets or on bands as narrow as its holes', whose masses depend strongly on the functional and the U, and whose real carriers often hop as small polarons."}}, "run_times": {"this_property": ["r²SCAN+U single point with band energies, 6 runs (15 atoms, 288 k-points, spin-polarised): from 15 s (bands at 253 k-points) to 40 s (bands at 320 k-points) on 16 vCPUs, summing to 2.5 min.", "BoltzTraP2, band interpolation and Boltzmann transport (15 atoms, 5 bands, 644 irreducible k-points): 22 s on 4 vCPUs (AMD EPYC).", "Together these used 41 vCPU-minutes."]}}